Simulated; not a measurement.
{"formula": "NaNpSeS", "space_group": "R3m", "property": "relaxed structure and formation energy", "method": {"name": "r²SCAN+rVV10", "program": "dft", "known_error": "On compounds of Pa to Cm in our tests, with or without rVV10, it missed over 50 measured formation enthalpies by 0.07 to 0.08 eV per atom and 147 volumes by 2.2% on average."}, "notes": ["A learned potential took the relaxation's first steps, and DFT finished it. No distortion of lower symmetry was looked for, except any that an order of spins or orbitals brings, so the crystal may be unstable against one.", "The values with spin–orbit coupling rest on a further run, with no atom moved and the spins started along c. All the others leave it out. With Pa to Cm we haven't tested the coupling's effect on the formation energy against measurement, and it can differ much between functionals and between programs.", "The hull is built from a list of measured and predicted phases of these elements, in the same method. Most of those were relaxed by a learned potential and then loosely by DFT, which in a few left the potential's cell as it was.", "In our tests the cohesive energies of Th to Cm missed by up to 1 eV per atom.", "The formation energy is relative to bcc Na, α-Np, trigonal Se and orthorhombic S₈.", "Our list of phases has no other structure of this formula, so none was compared.", "A partly filled 5f shell has several states in r²SCAN, and a calculation can end in one that is up to 0.1 eV per atom above the lowest, with another gap and another ranking of the magnetic orders.", "The moments on neptunium are the spins alone, without the orbital moment, which opposes the spin and is usually as large or larger. The real moments on neptunium, and their order, may be quite different, or they may vanish.", "Neptunium has no stable isotope, so this crystal is radioactive.", "With spin–orbit coupling a gap in r²SCAN+rVV10 is usually too narrow, so it needn't be nearer the real one than the gap without.", "r²SCAN+rVV10 can choose the wrong magnetic order, or give one to a crystal that really has none."], "caution": "Some of these results are doubtful; see the notes after them.", "structure": {"cell": {"a": 4.115, "c": 21.195}, "sites": [["Na", "3a", 0, 0, 0], ["Np", "3a", 0, 0, 0.1674], ["Se", "3a", 0, 0, 0.5812], ["S", "3a", 0, 0, 0.7624]], "relaxed_in": "r²SCAN+rVV10", "before_relaxation": {"source": "a calculated one from the Alexandria database", "space_group": "R3m", "cell": {"a": 4.058, "c": 21.389}, "sites": [["Na", "3a", 0, 0, 0], ["Np", "3a", 0, 0, 0.1665], ["Se", "3a", 0, 0, 0.5792], ["S", "3a", 0, 0, 0.7644]]}}, "values": {"formation_energy_eV_per_atom": -1.741, "energy_above_hull_meV_per_atom": 69, "cohesive_energy_eV_per_atom": 4.7, "band_gap_eV": 0.78, "gap_is_direct": false, "least_direct_gap_eV": 0.85, "density_g_per_cm3": 5.95, "volume_Å3_per_atom": 25.91, "magnetic_order": "antiferromagnetic", "kind_of_order_is_decided_in_this_method": null, "net_moment_μB_per_formula_unit": 0.0, "formation_energy_with_spin_orbit_eV_per_atom": -1.694, "band_gap_with_spin_orbit_eV": 0.62, "dimensions_of_bonding": 3, "is_polar": true, "nearest_neighbours_Å": {"Np–S": 2.82, "Np–Se": 2.92, "Na–Se": 2.99}, "neighbours": {"Na": "3 Se at 2.99 Å and 3 S at 3.12 Å [NaSe₃S₃ trigonal prism]", "Np": "3 S at 2.82 Å and 3 Se at 2.92 Å [NpS₃Se₃ octahedron]", "Se": "3 Np at 2.92 Å and 3 Na at 2.99 Å", "S": "3 Np at 2.82 Å and 3 Na at 3.12 Å"}, "shortest_distances_of_other_pairs_Å": {"Na–Np": 3.55}, "lowest_mixture_of_other_formulas": [{"formula": "NaNpS2", "space_group": "R-3m", "share_of_atoms": 0.5, "formation_energy_eV_per_atom": -1.886, "structure_is_from": "OQMD"}, {"formula": "NaNpSe2", "space_group": "R-3m", "share_of_atoms": 0.5, "formation_energy_eV_per_atom": -1.734, "structure_is_from": "OQMD"}], "energy_above_that_mixture_meV_per_atom": 69}, "notes_on_the_results": {"notes": ["Through its 3 Se and 3 S, Na shares a face with 1 Np, edges with 6 Na and 3 Np, and corners with 9 Np. Through its 3 Se and 3 S, Np shares a face with 1 Na, edges with 3 Na and 6 Np, and corners with 9 Na.", "In rougher runs, whose k-points may differ, another magnetic order lies only 0.8 meV per Np above the one that is given, and has a gap in r²SCAN+rVV10 that is about 0.4 eV wider.", "Its gap is called direct or indirect in the zone of the magnetic cell, which is twice as large as the crystal's primitive cell and folds its bands. r²SCAN puts the filled 5f levels of neptunium too high and the empty ones too low, so the real gap may be much wider than r²SCAN's.", "A run with spin–orbit coupling can settle in several states, so it was started both afresh and from the saved density of a run without the coupling. The start from the density gives the values with the coupling, since it ended 198 meV per Np atom below the fresh start, which had a gap of 0.35 eV. These starts can't rule out a still lower state. Each run that read the density was on the DFT code, and its time includes a repeat of the run that saved it.", "The runs that ranked the magnetic orders may have filled the f orbitals differently. Another order may be as low or lower, so the one that is given isn't established."]}, "run_times": {"relaxation_and_ground_state": ["The learned potential PET-OMat, first guess at the structure, which DFT may not use (4 atoms): 9 s on 4 vCPUs (Intel Xeon).", "r²SCAN+rVV10 single point, 11 runs (spin-polarised): from 23 s (4 atoms, 108 k-points, light settings) to 5.4 min (4 atoms, 405 k-points) on 4 vCPUs (Intel Xeon), summing to 17 min.", "r²SCAN+rVV10 single point, 6 runs (spin-polarised): from 28 s (8 atoms, 196 k-points, light settings) to 3.0 min (8 atoms, 200 k-points) on 16 vCPUs (Intel Xeon), summing to 8.2 min.", "r²SCAN+rVV10 relaxation, 6 runs (spin-polarised): from 1.7 min (4 atoms, 400 k-points, 6 steps) to 5.3 min (4 atoms, 196 k-points, 20 steps) on 16 vCPUs (Intel Xeon), summing to 17 min.", "r²SCAN+rVV10 single point with band energies, 2 runs (8 atoms, 200 k-points, spin-polarised): 75 s (bands at 45 k-points) and 1.7 min (bands at 184 k-points) on 16 vCPUs (Intel Xeon).", "r²SCAN+rVV10 single point with band energies (8 atoms, 54 k-points, bands at 13 k-points, spin-polarised): 1.7 min on 4 vCPUs (Intel Xeon).", "r²SCAN+rVV10+SOC single point with band energies, 2 runs (8 atoms, 54 k-points): 6.0 min (bands at 13 k-points) and 12 min (with a search for the band edges over many further k-points) on 16 vCPUs (Intel Xeon).", "r²SCAN+rVV10+SOC single point with band energies, 2 runs (8 atoms, 54 k-points): 4.7 min (bands at 13 k-points) and 15 min (with a search for the band edges over many further k-points) on 4 vCPUs (Intel Xeon).", "Together these used 15 vCPU-hours."]}}